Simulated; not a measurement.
{"formula": "Fe2NiB", "space_group": "I-4", "property": "orbital make-up of the electronic states", "method": {"name": "r²SCAN, with Löwdin's projections of the states", "program": "our DFT code", "known_error": "In our tests on 61 crystals, our DFT code and VASP agreed within 0.05 eV on a centre and 1 point on a share nine times in ten, but another choice of orbitals often changes a share by 10 to 60% of itself, and typically moves a centre by 0.1 eV, or by 0.3 for an early metal's d and 0.7 for a metal's p."}, "notes": ["Our DFT code projects the states on free atoms' orbitals, made orthogonal by Löwdin's method, and our own script averages over energy, so counts and shares are approximate.", "A shell's centre is the mean energy of the middle 80% of its filled states, over all its element's atoms, and its marks are the means around their 10% and 90% points. Its count includes its share of the bonds, so a formally empty shell has one too.", "Energies are from the Fermi level, and states are counted down to −12 eV, or −17 for B 2p. A shell may have gaps between its marks, so its centre is a mean and needn't be a level. Weight in a distant band can pull a mark far out, and the centre too.", "Densities of states are of both spins, and are converged to about 5%, except beside narrow peaks and in dips. Those at the Fermi level are averaged over about 0.1 eV, so beside a steep edge they take in its tail.", "The rest of the states lies in shells that aren't named, such as most elements' outer s, or in no orbital, as between the atoms. Most metals' empty p shells aren't projected on, so their neighbours' counts and shares take in part of that weight.", "The remaining notes are on the crystal's structure and ground state.", "r²SCAN puts the magnetic metals Cr, Fe and Co too low in energy beside many of their compounds, so one that has been made can seem unstable, most of all where that element is among its competing phases.", "r²SCAN can give a metal moments that are too large, or that the real one lacks, and can choose the wrong order."], "structure": {"cell": {"a": 8.542, "c": 4.234}, "sites": [["Fe", "8g", 0.0393, 0.1345, 0.2333], ["Fe", "8g", 0.0796, 0.6157, -0.0033], ["Ni", "8g", 0.1687, 0.7198, 0.4965], ["B", "8g", 0.0524, 0.2065, 0.7363]], "relaxed_in": "r²SCAN", "starting_structure": "a calculated one from the Materials Project"}, "values": {"filled_shells": {"Fe 3d": {"electrons_per_atom": 6.7, "centre_eV": -3.01, "lower_mark_eV": -5.3, "upper_mark_eV": -0.9}, "Ni 3d": {"electrons_per_atom": 8.8, "centre_eV": -2.68, "lower_mark_eV": -4.8, "upper_mark_eV": -1.0}, "B 2p": {"electrons_per_atom": 2.9, "centre_eV": -4.58, "lower_mark_eV": -6.9, "upper_mark_eV": -1.5}}, "states_at_the_fermi_level_per_eV_per_atom": 0.6, "mean_states_per_eV_per_atom_in_ranges_from_the_fermi_level": {"−1.5 to 0 eV": 0.75, "−0.3 to 0 eV": 0.71, "0 to 0.3 eV": 0.57, "0 to 1.5 eV": 0.65}, "shares_at_the_fermi_level_percent": {"Fe 3d": 56, "Ni 3d": 27, "B 2p": 8, "the rest": 9}, "states_at_the_fermi_level_per_eV_per_atom_of_its_element": {"Fe 3d": 0.67, "Ni 3d": 0.64, "B 2p": 0.2}}, "ground_state": {"method": "r²SCAN", "program": "our DFT code", "energy_above_hull_meV_per_atom": 61, "magnetic_order": "ferromagnetic"}, "notes_on_the_results": {"notes": ["Within 1.5 eV of the Fermi level the density of states, per eV and atom and averaged over about 0.1 eV, is highest (1.43) at the lower end of that range. Within 1.5 eV of the Fermi level it is lowest (0.31) at +1.10 eV."]}, "run_times": {"this_property": ["Our DFT code, r²SCAN single point with density of states (16 atoms, 9×9×9 k-mesh, 17×17×17 k-mesh for the density of states, spin-polarised): 5.1 min on 16 vCPUs (AMD EPYC)."]}}